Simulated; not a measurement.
{"property": "capture of carriers at a defect's level", "host": "monoclinic HfO₂", "formula": "HfO2", "space_group": "P2_1/c", "defect": "La on a site of Hf next to an interstitial Cu", "symbol": "La_Hf–Cu_i", "level": "(+1/0)", "series": ["Capture at the levels of La_Hf–Cu_i in monoclinic HfO₂", "Capture at the (+1/0) level of La_Hf in monoclinic HfO₂, alone and with a neighbouring defect", "Capture at the (+1/0) level of Cu_i in monoclinic HfO₂, alone and with a neighbouring defect"], "method": "Every value is calculated by DFT, and not measured, in our plane-wave PAW DFT code. Each is under its method's name: the screened hybrid HSE06; DD-r²SCAN, which is r²SCAN with a share of 1/ε∞ = 0.22 of unscreened exact exchange; the middle-range hybrid HISS; or plain r²SCAN, whose gap is too narrow. The cell has 144 sites, on r²SCAN's lattice, with one mean-value k-point and smooth cutoffs centred on 510 eV (HSE06 and HISS) and 540 eV (DD-r²SCAN and r²SCAN). Each charge's start came from a search of many sites, shapes and spins in r²SCAN and HSE06, on an earlier build. HSE06 relaxed those starts. To find two states that a downhill path joins, one charge's structure is then given the other charge and relaxed. Each method relaxed both states at those spins, and followed each along the line through the minima, with closed shells kept unpolarised. Lower electronic states were searched for at both minima's structures, and not at the other points. The points take a looser SCF tolerance than the default, which moved a test's energy by under 0.2 meV. Where the carrier leaves its orbital on the defect, the difference of the two curves is extended as a straight line. Levels have Kumagai and Oba's correction (Phys. Rev. B 89, 195205), and count from that method's own band edges. The ions beyond the cell are added, as a second vibration that a point charge displaces, to the relaxation energies, Huang–Rhys factors, light, barriers and cross-sections. Cross-sections follow Alkauskas, Yan and Van de Walle (Phys. Rev. B 90, 075202), on each method's anharmonic curves. All take HSE06's electron–phonon coupling with the bands within 26 meV of the edge, uncorrected for the cell's charge, and a point charge's Sommerfeld factor at HSE06's harmonic mean mass. That analysis is by our own code. There is no spin–orbit coupling, dispersion term, vibrational entropy or narrowing of the gap by vibrations.", "lab_check": {"result": "This kind missed most of the marks that were set before it was compared with measurements. Only its levels passed. The figures are HSE06's, mostly for Si, Ge and GaN, and no gate oxide or silicon nitride was checked.", "levels": "Passed in HSE06 and DD-r²SCAN, and missed in the other two. 55 of 57 were found, and missed by 0.13 eV on average (10% of the gap), and by up to 0.67. DD-r²SCAN's missed by 0.13, HISS's by 0.18 and r²SCAN's by 0.28. Differences within a host missed by 0.14 eV, which is 90% of their mean size, though those over 0.2 eV had the right sign in 93% of pairs. The only three in oxides (Ga₂O₃ and ZnO) were all about 0.4 eV too shallow (34 to 71% of their depth). HSE06's gaps of GaN and AlN are 8% too narrow, and the other hybrids' 5 to 16% too wide. Oxides' gaps may be further off.", "relaxation_energies": "Missed. 20 were too large by 0.17 eV on average (53% of the measured mean), as an offset and not a factor, and the other hybrids' were larger still. In GaN about 0.07 eV of that comes from how the measured ones are defined. Changes within a host were good to 28%, and those over 0.1 eV had the right sign in 96% of pairs. Ten phonon energies were 37% too low, largely as they leave out the ions beyond the cell.", "light": "Missed. All 16 energies were too low, by 0.45 eV on average (17%; DD-r²SCAN's missed by 12% and HISS's by 11%) and by up to 1.3 in ZnO, though changes over 0.2 eV within a host all had the right sign. Ten widths in GaN were within 11% on average, but their order was unreliable.", "cross_sections": "Missed badly. 30 of 44 got a value. The 16 that release under three times their relaxation energy were off by a median factor of 10, and by up to 10⁵. The other 14 were off by a median factor of about 6,000, and by up to 10¹⁰ or more, nearly all too low, as were all 7 at attractive centres.", "barriers": "Missed. The cross-sections' own had a value for only 11, which missed by 0.02 eV on average, or as much as their size. Of the 16 classical barriers on the curves, 8 were under 0.1 eV, and the rest were 0.12 to 2.3 eV. So a high barrier or a small cross-section here doesn't show that the real capture is slow."}, "known_error": "A random sample, of 69 levels of 25 defects, was repeated in HSE06 in a cell about twice as large, at one k-point. In gaps over 2 eV the levels moved by 0.3% of the gap on average, the relaxation energies by 1.5% of their mean and the barriers by 5% of theirs. In narrower gaps those were 1.3%, 7% and 27%, the last mostly in a few cases. Cross-sections typically moved under twofold, but at worst by over 10⁵ (in Ge). By the later, fuller set of those repeats, about one in nine distances between the minima, and one in seven Huang–Rhys factors, moved by 10% or more. Searching 26 crossings in all coordinates changed their barriers by about 20% of their mean, and lowered 5 by over 0.1 eV. In a small cell, VASP's HSE06 repeated 172 sums of the two relaxation energies to 0.3% of their mean in the wider gaps, and to 0.5% in the narrower. In one more it ended in another electronic state, and was 55% higher. A barrier that rests on an extended curve is rough. Searching 61 defects again, with three times the random moves, found a lower state at 7 of their 183 stable charges (4%).", "definitions": "Q is the mass-weighted distance along the straight line from the higher charge's minimum (x = 0) to the lower's (x = 1). A charge's relaxation energy is its energy at the other's structure above its own minimum. Its phonon energy is from the cell's curvature along Q about that minimum, and its Huang–Rhys factor counts the phonons in its relaxation. A barrier on the curves is the least classical energy at which the two states meet, with the carrier at its band's edge. Tunnelling or a crossing off the line can make a real activation energy far lower, and a repulsive centre's field adds to it. Marcus's is (released − λ)²/4λ, for the mean relaxation energy λ, where the two are within twofold. A capture is inverted if it releases more than the final charge's relaxation energy. Light's energies are vertical ones, between the level and that band's edge. They're given where they lie in the gap and both charges keep the carrier on the defect, and don't show that it glows. A width is at half height, for a Gaussian. It takes one vibration along the line for all those in the cell, and so is narrower than they would give wherever soft and stiff ones both take part. A cross-section is for direct capture by many phonons alone, into one final structure, and is the coefficient over √(3kT/m), with the density-of-states mass. It leaves out capture through excited or hydrogen-like states, other vibrations, Auger capture and light, so a real one can be far larger. The carrier is taken to be in its band, though many oxides trap holes by themselves. A host's atom between the sites, with an empty site beside it, has sometimes just swung aside by about 1 Å, with its bonds whole. A small v is a vacancy.", "notes_with_values_in_HSE06_unless_they_name_another_method": ["In this host HSE06 traps a hole with no defect, about 0.11 eV from its band's edge. So a defect binds one only by as much as its level is deeper than that.", "Some of these results are doubtful; see the notes after them."], "band_gap_eV": {"HSE06": 5.72, "DD-r²SCAN": 6.58, "HISS": 6.58, "r²SCAN": 4.59}, "level_above_valence_band_eV": {"HSE06": 2.65, "DD-r²SCAN": 3.25, "HISS": 3.21, "r²SCAN": 1.89}, "distance_between_the_minima_u½Å": {"HSE06": 6.6, "DD-r²SCAN": 6.49, "HISS": 6.47, "r²SCAN": 6.62}, "longest_move_of_an_atom_Å": {"HSE06": 0.68, "DD-r²SCAN": 0.66, "HISS": 0.66, "r²SCAN": 0.68}, "part_of_each_relaxation_energy_from_ions_beyond_the_cell_eV": 0.28, "states": [{"charge": 1, "net_spin_μB": 1, "structure_in_HSE06": "One La lies on a 7-fold site of Hf, with 7 O at 2.23 to 2.46 Å. One Cu lies between the sites, with 4 O at 1.90 to 1.92 Å and 2 Hf at 2.56 Å. Those two atoms are 3.07 Å apart.", "relaxation_energy_eV": {"HSE06": 1.8, "DD-r²SCAN": 1.87, "HISS": 1.95, "r²SCAN": 1.58}, "phonon_energy_meV": {"HSE06": 23, "DD-r²SCAN": 23, "HISS": 24, "r²SCAN": 22}, "Huang_Rhys_factor": {"HSE06": 71.0, "DD-r²SCAN": 72.0, "HISS": 74.0, "r²SCAN": 61.0}}, {"charge": 0, "net_spin_μB": 0, "structure_in_HSE06": "One La lies on a 7-fold site of Hf, with 7 O at 2.24 to 2.44 Å. One Cu lies between the sites, with 5 O at 1.96 to 2.48 Å and 3 Hf at 2.50 to 2.79 Å. Those two atoms are 3.05 Å apart.", "relaxation_energy_eV": {"HSE06": 1.45, "DD-r²SCAN": 1.48, "HISS": 1.55, "r²SCAN": 1.33}, "phonon_energy_meV": {"HSE06": 18, "DD-r²SCAN": 18, "HISS": 18, "r²SCAN": 18}, "Huang_Rhys_factor": {"HSE06": 69.0, "DD-r²SCAN": 69.0, "HISS": 72.0, "r²SCAN": 62.0}}], "electron_capture": {"reaction": "La_Hf–Cu_i(+1) + e⁻ → La_Hf–Cu_i(0)", "centre": "attractive", "energy_released_eV": {"HSE06": 3.07, "DD-r²SCAN": 3.33, "HISS": 3.37, "r²SCAN": 2.69}, "Marcus's_barrier_eV": {"HSE06": 0.32, "DD-r²SCAN": 0.41, "HISS": 0.38, "r²SCAN": 0.26}, "emitted_light_eV": {"HSE06": 1.62, "DD-r²SCAN": 1.85, "HISS": 1.82, "r²SCAN": 1.36}, "its_width_at_0_K_eV": {"HSE06": 0.44, "DD-r²SCAN": 0.44, "HISS": 0.45, "r²SCAN": 0.42}, "absorbed_light_that_frees_the_carrier_eV": {"HSE06": 4.88, "DD-r²SCAN": 5.2, "HISS": 5.31, "r²SCAN": 4.28}, "doubts_on_the_cross_section": "An attractive centre often captures much faster through its hydrogen-like states.", "direct_multiphonon_cross_section_at_300_K_cm²": {"HSE06": 2.4e-22, "DD-r²SCAN": 2.7e-24, "HISS": 9.8e-24, "r²SCAN": 1.3e-20}, "its_range_among_the_hybrids_in_decades": 1.9, "in_HSE06": {"coupling_eV_per_u½Å": 0.0064, "coupling_taken_at": "La_Hf–Cu_i(0)", "Sommerfeld_factor_at_300_K": 10.0, "coefficient_at_300_K_cm³_per_s": 2.3e-15, "cross_section_cm²": {"150 K": 7.6e-23, "450 K": 1.3e-21}, "its_activation_energy_near_300_K_eV": 0.08}}, "hole_capture": {"reaction": "La_Hf–Cu_i(0) + h⁺ → La_Hf–Cu_i(+1)", "centre": "neutral", "energy_released_eV": {"HSE06": 2.65, "DD-r²SCAN": 3.25, "HISS": 3.21, "r²SCAN": 1.89}, "barrier_rests_on_an_extended_curve_in": "DD-r²SCAN, HISS and r²SCAN", "barrier_on_the_curves_eV": {"r²SCAN": 0.03}, "Marcus's_barrier_eV": {"HSE06": 0.16, "DD-r²SCAN": 0.37, "HISS": 0.31, "r²SCAN": 0.03}, "emitted_light_eV": {"HSE06": 0.84, "DD-r²SCAN": 1.38, "HISS": 1.26, "r²SCAN": 0.31}, "its_width_at_0_K_eV": {"HSE06": 0.46, "DD-r²SCAN": 0.47, "HISS": 0.48}, "absorbed_light_that_frees_the_carrier_eV": {"HSE06": 4.1, "DD-r²SCAN": 4.73, "HISS": 4.76, "r²SCAN": 3.22}, "doubts_on_the_cross_section": "With the coupling at La_Hf–Cu_i(0) instead, HSE06 gives 4.6e-19 cm².", "direct_multiphonon_cross_section_at_300_K_cm²": {"HSE06": 5.2e-18, "DD-r²SCAN": 3.6e-21, "HISS": 2.9e-20, "r²SCAN": 4.3e-16}, "its_range_among_the_hybrids_in_decades": 3.2, "in_HSE06": {"coupling_eV_per_u½Å": 0.0024, "coupling_taken_at": "La_Hf–Cu_i(+1)", "Sommerfeld_factor_at_300_K": 1.0, "coefficient_at_300_K_cm³_per_s": 3.4e-11, "cross_section_cm²": {"150 K": 2.4e-18, "450 K": 1e-17}, "its_activation_energy_near_300_K_eV": 0.04}}, "agreement_between_methods": {"the_level_lies": {"in the gap's lower half": "HSE06, DD-r²SCAN, HISS and r²SCAN"}, "the_lower_barrier_on_the_curves_is": {"the hole's": "HSE06, DD-r²SCAN, HISS and r²SCAN"}, "the_electron's_capture_is": {"inverted": "HSE06, DD-r²SCAN, HISS and r²SCAN"}, "the_hole's_capture_is": {"inverted": "HSE06, DD-r²SCAN, HISS and r²SCAN"}, "range_of_λ_among_the_hybrids_as_percent_of_its_mean": 7}, "atoms_in_HSE06": {"orbital_that_takes_the_carrier": "By Löwdin's projections at x = 0.5 and one k-point, which can make like atoms differ, it has 59% on Cu1 (mostly d), 10% on O1 (mostly p), 9% on O3 (mostly p), 9% on O4 (mostly p) and 6% on O2 (mostly p), and 1% on the half of the atoms that is furthest from the defect.", "bonds_and_near_distances_that_change_most_Å_from_+1_to_0": ["O11–Cu1 2.656 → 2.058", "O3–Cu1 1.912 → 2.477", "Hf3–Cu1 3.352 → 2.795", "O2–Cu1 1.909 → 2.166", "Hf1–O3 2.197 → 2.105", "Hf1–O13 2.090 → 2.166"], "columns": "atom | place at x = 0, in Å from the defect's middle | move to x = 1, in Å | moments at x = 0 and 1, in μB | Bader charges likewise", "nearest_atoms": ["La1 | 0.62 -1.28 0.58 | -0.02 0.04 -0.01 | 0.00 0.00 | 2.18 2.17", "Cu1 | -0.62 1.28 -0.58 | -0.45 -0.42 -0.29 | 0.64 0.00 | 1.09 0.63", "O1 | -0.20 -0.34 -1.49 | 0.14 -0.27 -0.19 | 0.08 0.00 | -1.31 -1.33", "O2 | -0.66 0.58 1.20 | 0.03 0.01 0.03 | 0.08 0.00 | -1.31 -1.34", "O3 | -1.12 2.93 0.24 | -0.04 0.11 0.06 | 0.09 0.00 | -1.32 -1.36", "O4 | -0.61 2.10 -2.31 | -0.01 0.01 -0.04 | 0.09 0.00 | -1.33 -1.35", "O5 | -1.34 -2.24 0.16 | 0.00 -0.01 -0.02 | 0.00 0.00 | -1.35 -1.35", "O6 | 1.43 -2.77 2.10 | -0.01 0.01 -0.01 | 0.00 0.00 | -1.39 -1.40", "O7 | 1.86 -2.83 -0.74 | 0.00 -0.01 0.00 | 0.00 0.00 | -1.39 -1.39", "O8 | 1.80 -0.01 2.25 | 0.02 0.00 0.01 | 0.00 0.00 | -1.40 -1.40", "O9 | 2.33 0.04 -0.61 | -0.01 0.02 0.03 | 0.00 0.00 | -1.40 -1.40", "Hf1 | -2.52 1.48 1.12 | 0.12 0.07 0.00 | 0.00 0.00 | 2.71 2.69", "Hf2 | 1.29 0.99 -2.25 | -0.09 0.02 0.07 | 0.00 0.00 | 2.71 2.71", "O10 | 1.69 2.48 -0.70 | 0.01 0.02 0.01 | 0.00 0.00 | -1.41 -1.41", "O11 | -2.96 0.01 -0.44 | 0.05 0.01 -0.02 | 0.00 0.00 | -1.41 -1.39", "Hf3 | -1.92 -1.61 -1.69 | 0.04 -0.07 -0.05 | 0.00 0.00 | 2.76 2.73", "O12 | -0.63 -3.03 -2.38 | -0.05 -0.13 0.00 | 0.00 0.00 | -1.36 -1.35", "O13 | -3.39 -0.09 2.19 | 0.02 0.01 -0.02 | 0.00 0.00 | -1.40 -1.41"]}, "curves_in_HSE06": {"columns": "x | Q in u½Å | the cell's energy in eV above its own minimum, of La_Hf–Cu_i(+1) | of La_Hf–Cu_i(0). Brackets mark a point that the curve leaves out, as one charge's electrons are changing their state there or before it, and a dash one that wasn't obtained.", "points": ["-0.83 | -5.48 | 2.597 | 4.650", "-0.63 | -4.15 | 1.416 | 3.436", "-0.44 | -2.87 | 0.629 | 2.512", "-0.25 | -1.63 | 0.185 | 1.827", "0.00 | 0.00 | 0.000 | 1.165", "0.17 | 1.10 | 0.067 | 0.825", "0.33 | 2.20 | 0.243 | 0.547", "0.50 | 3.30 | 0.496 | 0.324", "0.67 | 4.40 | 0.801 | 0.153", "0.83 | 5.50 | 1.145 | 0.041", "1.00 | 6.60 | 1.519 | 0.000", "1.31 | 8.66 | 2.308 | 0.194", "1.53 | 10.11 | (2.989) | 0.651", "1.74 | 11.48 | – | 1.448", "1.94 | 12.79 | – | 2.645"]}, "host_crystal": {"primitive_cell_Å": ["5.1136 0.0000 -0.0068", "0.0000 5.1816 0.0000", "-0.8647 0.0000 5.2237"], "supercell_matrix": [[-1, 2, -1], [1, 2, 1], [2, -1, -1]], "nearest_image_Å": 12.4, "means_over_directions_in_r²SCAN": {"optical_permittivity": 4.55, "static_permittivity": 17.6, "mean_longitudinal_optical_phonon_meV": 83}, "masses_of_one_band_and_valley_in_HSE06": {"electron": {"density_of_states": 1.6, "harmonic_mean": 1.3}, "hole": {"density_of_states": 3.1, "harmonic_mean": 2.7}}}, "notes_on_the_results": {"notes_with_values_in_HSE06_unless_they_name_another_method": ["In HSE06, DD-r²SCAN, HISS and r²SCAN an atom moves by over 0.6 Å, so one straight vibration describes the change only roughly."]}, "run_times": ["HSE06 relaxation and search for lower electronic states in our DFT code, 3 runs (145 atoms): 32 to 34 s each on one H100.", "HSE06 in our DFT code: both charges' relaxations, the points of both curves, and the searches for lower electronic states (145 atoms): 263 s on one H100.", "HSE06 relaxation of the perfect supercell, and band edges in the primitive cell, in our DFT code (144 atoms): 19 s on one H200.", "HSE06 electron–phonon couplings with the band edges in our DFT code (145 atoms): 170 s on one H100.", "DD-r²SCAN in our DFT code: both charges' relaxations, the points of both curves, and the searches for lower electronic states (145 atoms): 324 s on one H100.", "DD-r²SCAN relaxation of the perfect supercell, and band edges in the primitive cell, in our DFT code (144 atoms): 17 s on one H200.", "HISS in our DFT code: both charges' relaxations, the points of both curves, and the searches for lower electronic states (145 atoms): 315 s on one H100.", "HISS relaxation of the perfect supercell, and band edges in the primitive cell, in our DFT code (144 atoms): 49 s on one H200.", "r²SCAN in our DFT code: both charges' relaxations, the points of both curves, and the searches for lower electronic states (145 atoms): 1,331 s on 32 vCPUs (Intel Xeon 6975P-C).", "r²SCAN relaxation of the perfect supercell, and band edges in the primitive cell, in our DFT code (144 atoms): 20 s on 32 vCPUs (AMD EPYC)."]}